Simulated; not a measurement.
{"formula": "BaSnO3", "space_group": "Pm-3m", "property": "relaxed structure and formation energy", "method": {"name": "r²SCAN", "program": "dft", "known_error": "On oxides and halides in our tests, it missed measured formation enthalpies by 0.07 eV per atom and volumes by 1% on average. Its competing phases and elements may have used any of our builds. Put on one zero, their energies agreed within 0.13 meV per atom in nine of ten, but about one magnetic run in fifty ended in another state."}, "notes": ["A learned potential took the relaxation's first steps, and DFT finished it. No distortion of lower symmetry was looked for, except any that an order of spins or orbitals brings, so the crystal may be unstable against one.", "The values with spin–orbit coupling rest on a further run, with no atom moved. All the others leave it out.", "The hull is built from a list of measured and predicted phases of these elements, in the same method. Most of those were relaxed by a learned potential and then loosely by DFT, which in a few left the potential's cell as it was.", "The formation energy is relative to bcc Ba, grey Sn and O₂ molecules.", "The gap of an oxide of Zn, Cd, In or tetravalent Sn in r²SCAN is often half the real one."], "structure": {"cell": {"a": 4.131}, "sites": [["Ba", "1a", 0, 0, 0], ["Sn", "1b", 0.5, 0.5, 0.5], ["O", "3c", 0, 0.5, 0.5]], "relaxed_in": "r²SCAN", "before_relaxation": {"source": "a calculated one from the Open Quantum Materials Database", "space_group": "Pnma", "cell": {"a": 5.872, "b": 8.307, "c": 5.883}, "sites": [["Ba", "4c", 0.0022, 0.25, 0.4999], ["Sn", "4a", 0, 0, 0], ["O", "4c", 0.4994, 0.25, 0.4803], ["O", "8d", 0.2436, 0.5104, 0.2562]]}}, "values": {"formation_energy_eV_per_atom": -2.463, "energy_above_hull_meV_per_atom": 0, "cohesive_energy_eV_per_atom": 5.23, "band_gap_eV": 1.56, "gap_is_direct": false, "least_direct_gap_eV": 2.04, "density_g_per_cm3": 7.16, "volume_Å3_per_atom": 14.1, "magnetic_order": "none", "formation_energy_with_spin_orbit_eV_per_atom": -2.458, "band_gap_with_spin_orbit_eV": 1.57, "least_direct_gap_with_spin_orbit_eV": 2.0, "dimensions_of_bonding": 3, "is_polar": false, "nearest_neighbours_Å": {"Sn–O": 2.07, "Ba–O": 2.92}, "neighbours": {"Ba": "12 O at 2.92 Å [BaO₁₂ cuboctahedron]", "Sn": "6 O at 2.07 Å [SnO₆ octahedron]", "O": "2 Sn at 2.07 Å (180° apart) and 4 Ba at 2.92 Å"}, "shortest_distances_of_other_pairs_Å": {"Ba–Sn": 3.58}, "lowest_mixture_of_other_formulas": [{"formula": "Ba4Sn3O10", "space_group": "I4/mmm", "share_of_atoms": 0.85, "formation_energy_eV_per_atom": -2.526, "structure_is_by_analogy": true}, {"formula": "SnO2", "space_group": "P4_2/mnm", "share_of_atoms": 0.15, "formation_energy_eV_per_atom": -1.869, "structure_is_from": "the Materials Project"}], "energy_above_that_mixture_meV_per_atom": -36}, "measured": ["Measured at an unlisted temperature: a = 4.108 Å (Megaw, Proceedings of the Physical Society, London 58, 133, 1946; COD 1538370). Cells that old were often given in kX units, and so may be 0.2% too short. The relaxed volume is 1.7% larger.", "The measured band gap is 3.17 eV, an indirect gap, at 5 K, by optical absorption, on a single crystal, taken here to be of the form with space group Pm-3m (Galazka et al., Journal of Physics: Condensed Matter, 2017).", "The measured least direct gap is 3.57 eV, an onset not corrected for exciton binding, at 300 K, by electron energy-loss spectroscopy, on a single crystal (Aggoune et al., arXiv:2105.07817, 2021).", "The measured electron mass is about 0.19 mₑ (quoted by Aggoune et al., arXiv:2105.07817, 2021).", "The measured bulk modulus is 176 GPa, at room temperature, by x-ray diffraction under pressure, on a powder (Phelan et al., Journal of Solid State Chemistry, 2018).", "The measured isotropic Young's modulus is 244 GPa, at 95% of the theoretical density, on a polycrystal (Maekawa et al., Journal of Alloys and Compounds, 2005).", "The measured longitudinal speed of sound is 6.37 km/s, at 95% of full density, at room temperature, by ultrasonic pulse-echo, on a polycrystal (Maekawa, thesis, 2008).", "The measured transverse speed of sound is 3.81 km/s, at 95% of the theoretical density, at room temperature, by ultrasonic pulse-echo, on a sintered polycrystal (Maekawa, thesis, 2008).", "The measured Debye temperature is 522 K, at 95% of full density, from the speeds of sound, on a polycrystal (Maekawa, thesis, 2008).", "The measured thermal conductivity of the lattice is 13.2 W/(m K), at 300 K, by the 3ω method, on a single crystal (quoted by Chen et al., The Journal of Physical Chemistry C, 2018).", "The measured electronic permittivity is about 4.3, for light of 0.75 eV, at room temperature, by spectroscopic ellipsometry, on a single crystal (Luo et al., arXiv:1204.4657, 2012).", "The measured quadrupole coupling of its O atoms is 6.1 MHz, for ¹⁷O, by nuclear magnetic resonance (quoted by Kinyanjui et al., Journal of Materials Chemistry A, 2016).", "A measured gap includes the effects of vibrations and of spin–orbit coupling, which usually narrow it, and an optical one is lower again by the exciton's binding. Where the gap is indirect, a value that isn't said to be direct or indirect may be the lowest direct gap.", "Measured: band gap 3.17 eV (cubic perovskite, single crystal, 5 K, optical absorption).", "Measured: band gap 2.99 eV (cubic perovskite, single crystal, 300 K, optical absorption).", "Measured: band gap 3.1 eV (perovskite).", "Measured: density 7.24 g/cm³.", "Measured: smallest direct gap 3.5 eV (cubic perovskite, approximate).", "Measured: smallest direct gap 3.57 eV (cubic perovskite, single crystal, 300 K, STEM-EELS).", "Measured: smallest direct gap 3.5 eV (single crystal, onset of direct absorption, approximate, ellipsometry).", "Measured: volume 13.87 Å³/atom (diffraction)."], "notes_on_the_results": {"notes": ["The crystal's relaxation began in space group Pnma with 20 atoms in the primitive cell, and ended within 0.03 Å of the higher symmetry of space group Pm-3m.", "Through its 12 O, Ba shares faces with 6 Ba and 8 Sn, and corners with 12 Ba. Through its 6 O, Sn shares faces with 8 Ba, and corners with 6 Sn (Sn–O–Sn 180°).", "No other structure of this formula was found to lie lower.", "The relaxed crystal is itself among the listed phases, one from the Materials Project, and the Materials Project or the COD lists a sample in its space group.", "No moments survive from a start with parallel spins.", "The band gap is indirect, from R to Γ. The least direct gap lies at Γ."]}, "run_times": {"relaxation_and_ground_state": ["The learned potential PET-MAD, first guess at the structure, which DFT may not use (20 atoms): 14 s on 4 vCPUs (Intel Xeon).", "r²SCAN single point, 4 runs: from 4 s (5 atoms, 5×5×5 k-mesh) to 17 s (20 atoms, 36 k-points, spin-polarised) on 4 vCPUs (AMD EPYC), summing to 32 s.", "r²SCAN relaxation, 2 runs: 5 s (5 atoms, 128 k-points, 2 steps) and 13 s (20 atoms, 36 k-points, 6 steps) on 4 vCPUs (AMD EPYC).", "r²SCAN relaxation (20 atoms, 150 k-points, 2 steps): 11 s on 16 vCPUs (AMD EPYC).", "r²SCAN single point with band energies, 2 runs (5 atoms, 128 k-points): 5 s (bands at 4 k-points) and 6 s (bands at 49 k-points) on 4 vCPUs (AMD EPYC).", "r²SCAN+SOC single point with band energies (5 atoms, 5×5×5 k-mesh, bands at 8 k-points): 7 s on 4 vCPUs (AMD EPYC).", "Together these used 8.4 vCPU-minutes."]}}